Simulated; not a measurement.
{"material": "amorphous Hf₀.₈Y₀.₂O₁.₃₈N₀.₃₅ on GaN", "family": "amorphous insulators on GaN and silicon carbide", "design": {"channel": "GaN", "host": "Hf", "guest": "Y", "share": 0.2, "nitrogen": 0.2}, "what": "one periodic stack of partly crystallised Hf₀.₈Y₀.₂O₁.₃₈N₀.₃₅ and GaN(0001), with two interfaces", "formula": "Ga120Hf32Y8H18N136O61", "method": "Quenched from the melt with the learned potential PET-MAD, and partly relaxed in r²SCAN with the channel's inner planes held. The barriers use this stack's line-up, HSE06 edges for the channel, and dielectric-dependent PBE0 edges for the vibrating glass. The channel is two mirrored halves, whose backs are capped with hydrogen and face each other across a gap.", "check_against_measurements": {"summary": "Barriers for holes were compared with 18 photoemission values from three groups, mostly of simple oxides on GaN. A change of insulator within one group's values was 0.63 eV off, against 1.03 eV for predicting no change, but among the metal oxides alone it was hardly better than predicting no change. Barriers for electrons failed the same check (1.6 eV off, no better than no change), and oxynitrides, the interface's own dipole and the other properties are unchecked.", "properties": {"barrier for holes": {"bar": "missed, with an error in a change of 0.63 eV, where 0.5 was allowed and predicting no change gives 1.03", "least_change_taken_as_resolved": "0.65 eV"}}, "failed": {"barrier for electrons": "an error in a change of 1.63 eV, against a bar of 0.50 and 1.60 for predicting no change"}}, "known_limit": "Against 12 measured cases on GaN and SiC, ten of this method's conduction edges were within about 0.8 eV, as often high as low. MgO's was about 3 eV too low, and that of an oxide of Al and Ti 1.5 eV too high. So a change in the barrier for electrons between insulators was no better than predicting none.", "caveats": ["By our own rule, a cell is partly crystallised if its cations' strongest Bragg peak is over half a perfect crystal's. Glassy ones have 0.15 to 0.4 of it, and some lie between.", "The hybrid's gaps of these glasses can miss those of real films by about 2 eV either way. Silica's is 9.9 eV against a measured 8.9 (Afanas'ev and Stesmans, 2000), and MgO's barriers on GaN are 2.3 eV for holes and 0.1 for electrons, against a measured 1.2 and 2.8 (Supardan and colleagues, 2019)."], "against_photoemission": "This very pair wasn't compared. In the check's HfO₂ on GaN, the barrier for holes is 0.31 eV above the median of 2 series of measurements (whose values span 1.3 eV). Nitrogen moves the valence edge, and this design may miss by another amount.", "quench_ps": 13.8, "partly_crystallised": true, "strongest_bragg_peak_of_the_cations": 0.557, "barriers_ev": {"electrons": 1.327, "holes": 0.281}, "r2scan_gap_at_one_k_point_ev": 2.061, "largest_force_left_ev_angstrom": 0.539, "structure_from_learned_potential": {"lattice_angstrom": [[9.567, 5.524, 0.0], [-9.567, 5.524, 0.0], [0.0, 0.0, 44.757]], "sites_fractional": [["Ga", 0.0032, 0.5043, 0.6256], ["Ga", 0.1681, 0.8355, 0.6259], ["Ga", 0.0014, 0.003, 0.6266], ["Ga", 0.1705, 0.3395, 0.6274], ["Ga", 0.3387, 0.6747, 0.628], ["Ga", 0.3335, 0.1675, 0.6271], ["Ga", 0.5022, 0.5011, 0.6271], ["Ga", 0.6738, 0.8437, 0.6269], ["Ga", 0.5106, 0.0083, 0.6264], ["Ga", 0.6702, 0.3357, 0.6262], ["Ga", 0.8345, 0.6669, 0.6258], ["Ga", 0.8427, 0.1766, 0.6259], ["N", 0.1715, 0.6713, 0.6126], ["N", 0.3377, 0.0023, 0.6134], ["N", 0.1684, 0.1701, 0.613], ["N", 0.3384, 0.5069, 0.6134], ["N", 0.5044, 0.8383, 0.6126], ["N", 0.5014, 0.3346, 0.6127], ["N", 0.6687, 0.6713, 0.6137], ["N", 0.8388, 0.0064, 0.612], ["N", 0.6733, 0.1729, 0.6117], ["N", 0.8352, 0.5023, 0.6117], ["N", 0.0014, 0.8354, 0.6124], ["N", 0.0072, 0.3409, 0.6116], ["Ga", 0.1677, 0.6671, 0.5688], ["Ga", 0.3342, 0.0005, 0.5691], ["Ga", 0.1668, 0.1673, 0.5691], ["Ga", 0.3338, 0.501, 0.5694], ["Ga", 0.5003, 0.8336, 0.569], ["Ga", 0.5001, 0.3335, 0.5689], ["Ga", 0.6666, 0.6673, 0.5692], ["Ga", 0.834, 0.0008, 0.5686], ["Ga", 0.6676, 0.1675, 0.5685], ["Ga", 0.8335, 0.5, 0.5684], ["Ga", 0.0002, 0.8337, 0.5686], ["Ga", 0.001, 0.3341, 0.5685], ["N", 0.0, 0.5, 0.5546], ["N", 0.1667, 0.8333, 0.5546], ["N", 0.0, 0.0, 0.5546], ["N", 0.1667, 0.3333, 0.5546], ["N", 0.3333, 0.6667, 0.5546], ["N", 0.3333, 0.1667, 0.5546], ["N", 0.5, 0.5, 0.5546], ["N", 0.6667, 0.8333, 0.5546], ["N", 0.5, 0.0, 0.5546], ["N", 0.6667, 0.3333, 0.5546], ["N", 0.8333, 0.6667, 0.5546], ["N", 0.8333, 0.1667, 0.5546], ["Ga", 0.0, 0.5, 0.5108], ["Ga", 0.1667, 0.8333, 0.5108], ["Ga", 0.0, 0.0, 0.5108], ["Ga", 0.1667, 0.3333, 0.5108], ["Ga", 0.3333, 0.6667, 0.5108], ["Ga", 0.3333, 0.1667, 0.5108], ["Ga", 0.5, 0.5, 0.5108], ["Ga", 0.6667, 0.8333, 0.5108], ["Ga", 0.5, 0.0, 0.5108], ["Ga", 0.6667, 0.3333, 0.5108], ["Ga", 0.8333, 0.6667, 0.5108], ["Ga", 0.8333, 0.1667, 0.5108], ["N", 0.1667, 0.6667, 0.4965], ["N", 0.3333, 1.0, 0.4965], ["N", 0.1667, 0.1667, 0.4965], ["N", 0.3333, 0.5, 0.4965], ["N", 0.5, 0.8333, 0.4965], ["N", 0.5, 0.3333, 0.4965], ["N", 0.6667, 0.6667, 0.4965], ["N", 0.8333, 1.0, 0.4965], ["N", 0.6667, 0.1667, 0.4965], ["N", 0.8333, 0.5, 0.4965], ["N", 0.0, 0.8333, 0.4965], ["N", 1.0, 0.3333, 0.4965], ["Ga", 0.1667, 0.6667, 0.4528], ["Ga", 0.3333, 1.0, 0.4528], ["Ga", 0.1667, 0.1667, 0.4528], ["Ga", 0.3333, 0.5, 0.4528], ["Ga", 0.5, 0.8333, 0.4528], ["Ga", 0.5, 0.3333, 0.4528], ["Ga", 0.6667, 0.6667, 0.4528], ["Ga", 0.8333, 1.0, 0.4528], ["Ga", 0.6667, 0.1667, 0.4528], ["Ga", 0.8333, 0.5, 0.4528], ["Ga", 0.0, 0.8333, 0.4528], ["Ga", 1.0, 0.3333, 0.4528], ["N", 0.0, 0.5, 0.4385], ["N", 0.1667, 0.8333, 0.4385], ["N", 0.0, 0.0, 0.4385], ["N", 0.1667, 0.3333, 0.4385], ["N", 0.3333, 0.6667, 0.4385], ["N", 0.3333, 0.1667, 0.4385], ["N", 0.5, 0.5, 0.4385], ["N", 0.6667, 0.8333, 0.4385], ["N", 0.5, 0.0, 0.4385], ["N", 0.6667, 0.3333, 0.4385], ["N", 0.8333, 0.6667, 0.4385], ["N", 0.8333, 0.1667, 0.4385], ["Ga", 0.0, 0.5, 0.3948], ["Ga", 0.1667, 0.8333, 0.3948], ["Ga", 0.0, 0.0, 0.3948], ["Ga", 0.1667, 0.3333, 0.3948], ["Ga", 0.3333, 0.6667, 0.3948], ["Ga", 0.3333, 0.1667, 0.3948], ["Ga", 0.5, 0.5, 0.3948], ["Ga", 0.6667, 0.8333, 0.3948], ["Ga", 0.5, 0.0, 0.3948], ["Ga", 0.6667, 0.3333, 0.3948], ["Ga", 0.8333, 0.6667, 0.3948], ["Ga", 0.8333, 0.1667, 0.3948], ["N", 0.1667, 0.6667, 0.3805], ["N", 0.3333, 1.0, 0.3805], ["N", 0.1667, 0.1667, 0.3805], ["N", 0.3333, 0.5, 0.3805], ["N", 0.5, 0.8333, 0.3805], ["N", 0.5, 0.3333, 0.3805], ["N", 0.6667, 0.6667, 0.3805], ["N", 0.8333, 1.0, 0.3805], ["N", 0.6667, 0.1667, 0.3805], ["N", 0.8333, 0.5, 0.3805], ["N", 0.0, 0.8333, 0.3805], ["N", 1.0, 0.3333, 0.3805], ["H", 0.3333, 1.0, 0.3577], ["H", 0.1667, 0.1667, 0.3577], ["H", 0.3333, 0.5, 0.3577], ["H", 0.5, 0.8333, 0.3577], ["H", 0.6667, 0.6667, 0.3577], ["H", 0.6667, 0.1667, 0.3577], ["H", 0.8333, 0.5, 0.3577], ["H", 0.0, 0.8333, 0.3577], ["H", 1.0, 0.3333, 0.3577], ["Ga", 0.9981, 0.4995, 0.0017], ["Ga", 0.1636, 0.8318, 0.9983], ["Ga", 0.9944, 0.9939, 0.0015], ["Ga", 0.1628, 0.3348, 0.0034], ["Ga", 0.3291, 0.6628, 0.9988], ["Ga", 0.3326, 0.1657, 0.0017], ["Ga", 0.4987, 0.4995, 0.0003], ["Ga", 0.6669, 0.8371, 0.9999], ["Ga", 0.4976, 1.0, 0.9983], ["Ga", 0.6632, 0.3314, 0.0004], ["Ga", 0.83, 0.6617, 0.9997], ["Ga", 0.8314, 0.1671, 0.0002], ["N", 0.1657, 0.6665, 0.0141], ["N", 0.3307, 0.9977, 0.0141], ["N", 0.1631, 0.1646, 0.0141], ["N", 0.3324, 0.5002, 0.015], ["N", 0.4965, 0.832, 0.0133], ["N", 0.4987, 0.3338, 0.0147], ["N", 0.6675, 0.6691, 0.0137], ["N", 0.8317, 0.0004, 0.0146], ["N", 0.6627, 0.1651, 0.0142], ["N", 0.8297, 0.4971, 0.0144], ["N", 0.9964, 0.8281, 0.0145], ["N", 0.9949, 0.3324, 0.0156], ["Ga", 0.1673, 0.6673, 0.0578], ["Ga", 0.3332, 0.999, 0.0577], ["Ga", 0.1663, 0.1661, 0.0583], ["Ga", 0.334, 0.5011, 0.0583], ["Ga", 0.4994, 0.8333, 0.0574], ["Ga", 0.5002, 0.3338, 0.0583], ["Ga", 0.6674, 0.6675, 0.0577], ["Ga", 0.8329, 1.0, 0.0582], ["Ga", 0.6658, 0.1661, 0.0578], ["Ga", 0.8328, 0.4997, 0.0582], ["Ga", 1.0, 0.8321, 0.0579], ["Ga", 0.9986, 0.3329, 0.0588], ["N", 0.0, 0.5, 0.0723], ["N", 0.1667, 0.8333, 0.0723], ["N", 0.0, 0.0, 0.0723], ["N", 0.1667, 0.3333, 0.0723], ["N", 0.3333, 0.6667, 0.0723], ["N", 0.3333, 0.1667, 0.0723], ["N", 0.5, 0.5, 0.0723], ["N", 0.6667, 0.8333, 0.0723], ["N", 0.5, 0.0, 0.0723], ["N", 0.6667, 0.3333, 0.0723], ["N", 0.8333, 0.6667, 0.0723], ["N", 0.8333, 0.1667, 0.0723], ["Ga", 0.0, 0.5, 0.1161], ["Ga", 0.1667, 0.8333, 0.1161], ["Ga", 0.0, 0.0, 0.1161], ["Ga", 0.1667, 0.3333, 0.1161], ["Ga", 0.3333, 0.6667, 0.1161], ["Ga", 0.3333, 0.1667, 0.1161], ["Ga", 0.5, 0.5, 0.1161], ["Ga", 0.6667, 0.8333, 0.1161], ["Ga", 0.5, 0.0, 0.1161], ["Ga", 0.6667, 0.3333, 0.1161], ["Ga", 0.8333, 0.6667, 0.1161], ["Ga", 0.8333, 0.1667, 0.1161], ["N", 0.1667, 0.6667, 0.1304], ["N", 0.3333, 1.0, 0.1304], ["N", 0.1667, 0.1667, 0.1304], ["N", 0.3333, 0.5, 0.1304], ["N", 0.5, 0.8333, 0.1304], ["N", 0.5, 0.3333, 0.1304], ["N", 0.6667, 0.6667, 0.1304], ["N", 0.8333, 1.0, 0.1304], ["N", 0.6667, 0.1667, 0.1304], ["N", 0.8333, 0.5, 0.1304], ["N", 0.0, 0.8333, 0.1304], ["N", 1.0, 0.3333, 0.1304], ["Ga", 0.1667, 0.6667, 0.1741], ["Ga", 0.3333, 1.0, 0.1741], ["Ga", 0.1667, 0.1667, 0.1741], ["Ga", 0.3333, 0.5, 0.1741], ["Ga", 0.5, 0.8333, 0.1741], ["Ga", 0.5, 0.3333, 0.1741], ["Ga", 0.6667, 0.6667, 0.1741], ["Ga", 0.8333, 1.0, 0.1741], ["Ga", 0.6667, 0.1667, 0.1741], ["Ga", 0.8333, 0.5, 0.1741], ["Ga", 0.0, 0.8333, 0.1741], ["Ga", 1.0, 0.3333, 0.1741], ["N", 0.0, 0.5, 0.1884], ["N", 0.1667, 0.8333, 0.1884], ["N", 0.0, 0.0, 0.1884], ["N", 0.1667, 0.3333, 0.1884], ["N", 0.3333, 0.6667, 0.1884], ["N", 0.3333, 0.1667, 0.1884], ["N", 0.5, 0.5, 0.1884], ["N", 0.6667, 0.8333, 0.1884], ["N", 0.5, 0.0, 0.1884], ["N", 0.6667, 0.3333, 0.1884], ["N", 0.8333, 0.6667, 0.1884], ["N", 0.8333, 0.1667, 0.1884], ["Ga", 0.0, 0.5, 0.2321], ["Ga", 0.1667, 0.8333, 0.2321], ["Ga", 0.0, 0.0, 0.2321], ["Ga", 0.1667, 0.3333, 0.2321], ["Ga", 0.3333, 0.6667, 0.2321], ["Ga", 0.3333, 0.1667, 0.2321], ["Ga", 0.5, 0.5, 0.2321], ["Ga", 0.6667, 0.8333, 0.2321], ["Ga", 0.5, 0.0, 0.2321], ["Ga", 0.6667, 0.3333, 0.2321], ["Ga", 0.8333, 0.6667, 0.2321], ["Ga", 0.8333, 0.1667, 0.2321], ["N", 0.1667, 0.6667, 0.2464], ["N", 0.3333, 1.0, 0.2464], ["N", 0.1667, 0.1667, 0.2464], ["N", 0.3333, 0.5, 0.2464], ["N", 0.5, 0.8333, 0.2464], ["N", 0.5, 0.3333, 0.2464], ["N", 0.6667, 0.6667, 0.2464], ["N", 0.8333, 1.0, 0.2464], ["N", 0.6667, 0.1667, 0.2464], ["N", 0.8333, 0.5, 0.2464], ["N", 0.0, 0.8333, 0.2464], ["N", 1.0, 0.3333, 0.2464], ["H", 0.3333, 1.0, 0.2692], ["H", 0.1667, 0.1667, 0.2692], ["H", 0.3333, 0.5, 0.2692], ["H", 0.5, 0.8333, 0.2692], ["H", 0.6667, 0.6667, 0.2692], ["H", 0.6667, 0.1667, 0.2692], ["H", 0.8333, 0.5, 0.2692], ["H", 0.0, 0.8333, 0.2692], ["H", 1.0, 0.3333, 0.2692], ["O", 0.3883, 0.9431, 0.7839], ["Hf", 0.5761, 0.2328, 0.8675], ["Y", 0.1581, 0.1699, 0.9384], ["O", 0.5389, 0.0243, 0.6677], ["Hf", 0.4876, 0.1778, 0.9329], ["O", 0.4609, 0.5781, 0.8973], ["O", 0.5079, 0.5237, 0.96], ["Hf", 0.3406, 0.8871, 0.8269], ["O", 0.6812, 0.8687, 0.6682], ["O", 0.7005, 0.7266, 0.729], ["O", 0.1795, 0.3377, 0.906], ["O", 0.8607, 0.0501, 0.7228], ["Hf", 0.0485, 0.6304, 0.8684], ["N", 0.1569, 0.8292, 0.9559], ["Hf", 0.8669, 0.2498, 0.8761], ["N", 0.7858, 0.211, 0.7872], ["O", 0.7133, 0.1745, 0.8458], ["Hf", 0.1866, 0.5032, 0.8118], ["O", 0.7501, 0.8765, 0.839], ["O", 0.1733, 0.3489, 0.6683], ["O", 0.2756, 0.4909, 0.8534], ["O", 0.9932, 0.9784, 0.96], ["Hf", 0.0991, 0.1364, 0.8119], ["Hf", 0.5062, 0.6735, 0.9385], ["O", 0.6983, 0.4583, 0.8974], ["N", 0.6199, 0.9177, 0.7819], ["Y", 0.1656, 0.5081, 0.6963], ["Hf", 0.713, 0.0474, 0.6917], ["O", 0.8477, 0.6603, 0.6677], ["O", 0.0971, 0.8119, 0.7833], ["N", 0.0266, 0.477, 0.7851], ["Hf", 0.6809, 0.0329, 0.9313], ["O", 0.8429, 0.0756, 0.8989], ["O", 0.126, 0.3275, 0.7294], ["O", 0.5921, 0.2672, 0.7819], ["O", 0.9195, 0.6717, 0.7226], ["Hf", 0.3963, 0.7568, 0.7538], ["O", 0.5022, 0.4688, 0.776], ["O", 0.2151, 0.6687, 0.8393], ["O", 0.6635, 0.4362, 0.7204], ["O", 0.0, 0.5124, 0.6668], ["Hf", 0.8271, 0.471, 0.9315], ["N", 0.4952, 0.0075, 0.9552], ["O", 0.5567, 0.5869, 0.8428], ["O", 0.4968, 0.8302, 0.9081], ["N", 0.366, 0.5909, 0.7285], ["O", 0.7114, 0.1766, 0.7261], ["Hf", 0.0246, 0.6251, 0.7572], ["Hf", 0.3798, 0.6852, 0.8733], ["O", 0.0025, 0.9876, 0.6684], ["Hf", 0.7644, 0.9044, 0.7544], ["O", 0.2014, 0.339, 0.7939], ["N", 0.8333, 0.5635, 0.7822], ["Hf", 0.8153, 0.3941, 0.8065], ["Hf", 0.6877, 0.5639, 0.7548], ["O", 0.9705, 0.6606, 0.9069], ["O", 0.7971, 0.7745, 0.8937], ["O", 0.4204, 0.0593, 0.7316], ["Y", 0.9258, 0.2714, 0.748], ["Hf", 0.8391, 0.4938, 0.6926], ["O", 0.3399, 0.1803, 0.9599], ["Hf", 0.0037, 0.8314, 0.6906], ["Hf", 0.4891, 0.328, 0.6921], ["N", 0.4143, 0.0856, 0.8425], ["Hf", 0.9021, 0.9605, 0.8717], ["N", 0.9195, 0.0257, 0.7867], ["Hf", 0.3237, 0.841, 0.9332], ["Hf", 0.138, 0.4759, 0.9344], ["O", 0.6732, 0.3484, 0.6678], ["Hf", 0.5656, 0.7301, 0.812], ["Y", 0.5357, 0.6843, 0.6939], ["O", 0.075, 0.9975, 0.9031], ["O", 0.9615, 0.4177, 0.9051], ["Y", 0.3562, 0.8969, 0.6942], ["N", 0.6689, 0.1938, 0.9053], ["N", 0.0518, 0.9783, 0.842], ["O", 0.6488, 0.3926, 0.8382], ["O", 0.6584, 0.8504, 0.9574], ["N", 0.3539, 0.2985, 0.7242], ["N", 0.3691, 0.6386, 0.7921], ["Hf", 0.7144, 0.5996, 0.8686], ["O", 0.3318, 0.1715, 0.6686], ["O", 0.4835, 0.8343, 0.8418], ["Y", 0.1467, 0.1783, 0.6982], ["O", 0.9525, 0.165, 0.8445], ["O", 0.893, 0.6575, 0.8474], ["O", 0.1147, 0.972, 0.7233], ["O", 0.2169, 0.6532, 0.8999], ["O", 0.8166, 0.155, 0.9597], ["O", 0.8543, 0.1873, 0.6666], ["Y", 0.4455, 0.2935, 0.8075], ["Hf", 0.5878, 0.1051, 0.7622], ["N", 0.2259, 0.7611, 0.7365], ["O", 0.7195, 0.7347, 0.7857], ["O", 0.5461, 0.8811, 0.7217], ["O", 0.5062, 0.4943, 0.6694], ["O", 0.8416, 0.6441, 0.9572], ["N", 0.4131, 0.2493, 0.895], ["O", 0.9911, 0.4875, 0.9596], ["O", 0.144, 0.3366, 0.9622], ["O", 0.6584, 0.3374, 0.958], ["O", 0.9453, 0.4353, 0.8465], ["Hf", 0.3374, 0.3791, 0.8791], ["O", 0.1616, 0.8373, 0.6686], ["Hf", 0.2411, 0.9722, 0.7564], ["Hf", 0.3164, 0.4169, 0.752], ["Hf", 0.2416, 0.0471, 0.8702], ["O", 0.9624, 0.4625, 0.7237], ["O", 0.1835, 0.8445, 0.8595], ["O", 0.3447, 0.6923, 0.6701], ["Y", 0.9217, 0.7936, 0.8083], ["Hf", 0.992, 0.8193, 0.9348], ["N", 0.3192, 0.6497, 0.955], ["Hf", 0.7765, 0.0607, 0.8137], ["O", 0.3375, 0.9934, 0.9067], ["O", 0.2715, 0.239, 0.845], ["O", 0.2457, 0.1142, 0.7867]]}, "structure_after_r2scan": {"lattice_angstrom": [[9.567, 5.524, 0.0], [-9.567, 5.524, 0.0], [0.0, 0.0, 44.757]], "sites_fractional": [["Ga", 0.004, 0.5046, 0.6255], ["Ga", 0.1683, 0.8361, 0.6258], ["Ga", 0.0026, 0.0045, 0.6273], ["Ga", 0.1707, 0.338, 0.6275], ["Ga", 0.3388, 0.6742, 0.6276], ["Ga", 0.3353, 0.1694, 0.6282], ["Ga", 0.5038, 0.5021, 0.6268], ["Ga", 0.6732, 0.8422, 0.627], ["Ga", 0.5113, 0.0089, 0.6258], ["Ga", 0.672, 0.337, 0.6263], ["Ga", 0.8354, 0.6674, 0.6263], ["Ga", 0.8423, 0.1758, 0.6261], ["N", 0.1717, 0.6721, 0.6123], ["N", 0.338, 0.0039, 0.6136], ["N", 0.1702, 0.1701, 0.6132], ["N", 0.3386, 0.5059, 0.6133], ["N", 0.5049, 0.8384, 0.6123], ["N", 0.5025, 0.3349, 0.6129], ["N", 0.6701, 0.6715, 0.6134], ["N", 0.8391, 0.0058, 0.6122], ["N", 0.6744, 0.174, 0.6115], ["N", 0.8365, 0.5035, 0.6116], ["N", 0.0019, 0.8367, 0.6126], ["N", 0.0076, 0.3404, 0.6117], ["Ga", 0.1676, 0.6672, 0.5688], ["Ga", 0.3342, 0.0009, 0.5693], ["Ga", 0.167, 0.1672, 0.5694], ["Ga", 0.3337, 0.5008, 0.5694], ["Ga", 0.5004, 0.8336, 0.569], ["Ga", 0.5001, 0.3333, 0.5692], ["Ga", 0.667, 0.6675, 0.5693], ["Ga", 0.8342, 0.0007, 0.5689], ["Ga", 0.6679, 0.1678, 0.5685], ["Ga", 0.8335, 0.5002, 0.5685], ["Ga", 1.0, 0.8339, 0.5689], ["Ga", 0.0011, 0.3341, 0.5687], ["N", 0.0, 0.5, 0.5546], ["N", 0.1667, 0.8333, 0.5546], ["N", 0.0, 0.0, 0.5546], ["N", 0.1667, 0.3333, 0.5546], ["N", 0.3333, 0.6667, 0.5546], ["N", 0.3333, 0.1667, 0.5546], ["N", 0.5, 0.5, 0.5546], ["N", 0.6667, 0.8333, 0.5546], ["N", 0.5, 0.0, 0.5546], ["N", 0.6667, 0.3333, 0.5546], ["N", 0.8333, 0.6667, 0.5546], ["N", 0.8333, 0.1667, 0.5546], ["Ga", 0.0, 0.5, 0.5108], ["Ga", 0.1667, 0.8333, 0.5108], ["Ga", 0.0, 0.0, 0.5108], ["Ga", 0.1667, 0.3333, 0.5108], ["Ga", 0.3333, 0.6667, 0.5108], ["Ga", 0.3333, 0.1667, 0.5108], ["Ga", 0.5, 0.5, 0.5108], ["Ga", 0.6667, 0.8333, 0.5108], ["Ga", 0.5, 0.0, 0.5108], ["Ga", 0.6667, 0.3333, 0.5108], ["Ga", 0.8333, 0.6667, 0.5108], ["Ga", 0.8333, 0.1667, 0.5108], ["N", 0.1667, 0.6667, 0.4965], ["N", 0.3333, 1.0, 0.4965], ["N", 0.1667, 0.1667, 0.4965], ["N", 0.3333, 0.5, 0.4965], ["N", 0.5, 0.8333, 0.4965], ["N", 0.5, 0.3333, 0.4965], ["N", 0.6667, 0.6667, 0.4965], ["N", 0.8333, 1.0, 0.4965], ["N", 0.6667, 0.1667, 0.4965], ["N", 0.8333, 0.5, 0.4965], ["N", 0.0, 0.8333, 0.4965], ["N", 1.0, 0.3333, 0.4965], ["Ga", 0.1667, 0.6667, 0.4528], ["Ga", 0.3333, 1.0, 0.4528], ["Ga", 0.1667, 0.1667, 0.4528], ["Ga", 0.3333, 0.5, 0.4528], ["Ga", 0.5, 0.8333, 0.4528], ["Ga", 0.5, 0.3333, 0.4528], ["Ga", 0.6667, 0.6667, 0.4528], ["Ga", 0.8333, 1.0, 0.4528], ["Ga", 0.6667, 0.1667, 0.4528], ["Ga", 0.8333, 0.5, 0.4528], ["Ga", 0.0, 0.8333, 0.4528], ["Ga", 1.0, 0.3333, 0.4528], ["N", 0.0, 0.5, 0.4385], ["N", 0.1667, 0.8333, 0.4385], ["N", 0.0, 0.0, 0.4385], ["N", 0.1667, 0.3333, 0.4385], ["N", 0.3333, 0.6667, 0.4385], ["N", 0.3333, 0.1667, 0.4385], ["N", 0.5, 0.5, 0.4385], ["N", 0.6667, 0.8333, 0.4385], ["N", 0.5, 0.0, 0.4385], ["N", 0.6667, 0.3333, 0.4385], ["N", 0.8333, 0.6667, 0.4385], ["N", 0.8333, 0.1667, 0.4385], ["Ga", 0.0, 0.5, 0.3948], ["Ga", 0.1667, 0.8333, 0.3948], ["Ga", 0.0, 0.0, 0.3948], ["Ga", 0.1667, 0.3333, 0.3948], ["Ga", 0.3333, 0.6667, 0.3948], ["Ga", 0.3333, 0.1667, 0.3948], ["Ga", 0.5, 0.5, 0.3948], ["Ga", 0.6667, 0.8333, 0.3948], ["Ga", 0.5, 0.0, 0.3948], ["Ga", 0.6667, 0.3333, 0.3948], ["Ga", 0.8333, 0.6667, 0.3948], ["Ga", 0.8333, 0.1667, 0.3948], ["N", 0.1667, 0.6667, 0.3805], ["N", 0.3333, 1.0, 0.3805], ["N", 0.1667, 0.1667, 0.3805], ["N", 0.3333, 0.5, 0.3805], ["N", 0.5, 0.8333, 0.3805], ["N", 0.5, 0.3333, 0.3805], ["N", 0.6667, 0.6667, 0.3805], ["N", 0.8333, 1.0, 0.3805], ["N", 0.6667, 0.1667, 0.3805], ["N", 0.8333, 0.5, 0.3805], ["N", 0.0, 0.8333, 0.3805], ["N", 1.0, 0.3333, 0.3805], ["H", 0.3333, 1.0, 0.3577], ["H", 0.1667, 0.1667, 0.3577], ["H", 0.3333, 0.5, 0.3577], ["H", 0.5, 0.8333, 0.3577], ["H", 0.6667, 0.6667, 0.3577], ["H", 0.6667, 0.1667, 0.3577], ["H", 0.8333, 0.5, 0.3577], ["H", 0.0, 0.8333, 0.3577], ["H", 1.0, 0.3333, 0.3577], ["Ga", 0.9969, 0.4961, 0.0013], ["Ga", 0.1634, 0.8289, 0.9982], ["Ga", 0.9938, 0.9916, 0.0015], ["Ga", 0.1617, 0.3313, 0.003], ["Ga", 0.327, 0.6586, 0.9983], ["Ga", 0.3318, 0.1633, 0.0019], ["Ga", 0.4978, 0.497, 0.0011], ["Ga", 0.665, 0.8334, 0.9993], ["Ga", 0.4951, 0.9959, 0.997], ["Ga", 0.662, 0.3287, 0.0005], ["Ga", 0.8295, 0.6608, 0.9998], ["Ga", 0.8288, 0.1631, 0.9994], ["N", 0.1642, 0.6628, 0.014], ["N", 0.3304, 0.9949, 0.014], ["N", 0.1624, 0.162, 0.0144], ["N", 0.3306, 0.4969, 0.0151], ["N", 0.4949, 0.829, 0.0129], ["N", 0.4983, 0.3314, 0.0151], ["N", 0.6672, 0.6675, 0.0139], ["N", 0.8301, 0.9973, 0.0143], ["N", 0.6607, 0.1614, 0.0138], ["N", 0.8292, 0.4953, 0.0142], ["N", 0.9963, 0.826, 0.0145], ["N", 0.9931, 0.3286, 0.0152], ["Ga", 0.1671, 0.6669, 0.0576], ["Ga", 0.3333, 0.9986, 0.0575], ["Ga", 0.1662, 0.1659, 0.0582], ["Ga", 0.3335, 0.5008, 0.0583], ["Ga", 0.499, 0.8331, 0.057], ["Ga", 0.5001, 0.3334, 0.0584], ["Ga", 0.6674, 0.6677, 0.0577], ["Ga", 0.8325, 0.9997, 0.0579], ["Ga", 0.6653, 0.1654, 0.0574], ["Ga", 0.8327, 0.4995, 0.058], ["Ga", 0.9999, 0.8319, 0.0579], ["Ga", 0.9984, 0.3325, 0.0585], ["N", 0.0, 0.5, 0.0723], ["N", 0.1667, 0.8333, 0.0723], ["N", 0.0, 0.0, 0.0723], ["N", 0.1667, 0.3333, 0.0723], ["N", 0.3333, 0.6667, 0.0723], ["N", 0.3333, 0.1667, 0.0723], ["N", 0.5, 0.5, 0.0723], ["N", 0.6667, 0.8333, 0.0723], ["N", 0.5, 0.0, 0.0723], ["N", 0.6667, 0.3333, 0.0723], ["N", 0.8333, 0.6667, 0.0723], ["N", 0.8333, 0.1667, 0.0723], ["Ga", 0.0, 0.5, 0.1161], ["Ga", 0.1667, 0.8333, 0.1161], ["Ga", 0.0, 0.0, 0.1161], ["Ga", 0.1667, 0.3333, 0.1161], ["Ga", 0.3333, 0.6667, 0.1161], ["Ga", 0.3333, 0.1667, 0.1161], ["Ga", 0.5, 0.5, 0.1161], ["Ga", 0.6667, 0.8333, 0.1161], ["Ga", 0.5, 0.0, 0.1161], ["Ga", 0.6667, 0.3333, 0.1161], ["Ga", 0.8333, 0.6667, 0.1161], ["Ga", 0.8333, 0.1667, 0.1161], ["N", 0.1667, 0.6667, 0.1304], ["N", 0.3333, 1.0, 0.1304], ["N", 0.1667, 0.1667, 0.1304], ["N", 0.3333, 0.5, 0.1304], ["N", 0.5, 0.8333, 0.1304], ["N", 0.5, 0.3333, 0.1304], ["N", 0.6667, 0.6667, 0.1304], ["N", 0.8333, 1.0, 0.1304], ["N", 0.6667, 0.1667, 0.1304], ["N", 0.8333, 0.5, 0.1304], ["N", 0.0, 0.8333, 0.1304], ["N", 1.0, 0.3333, 0.1304], ["Ga", 0.1667, 0.6667, 0.1741], ["Ga", 0.3333, 1.0, 0.1741], ["Ga", 0.1667, 0.1667, 0.1741], ["Ga", 0.3333, 0.5, 0.1741], ["Ga", 0.5, 0.8333, 0.1741], ["Ga", 0.5, 0.3333, 0.1741], ["Ga", 0.6667, 0.6667, 0.1741], ["Ga", 0.8333, 1.0, 0.1741], ["Ga", 0.6667, 0.1667, 0.1741], ["Ga", 0.8333, 0.5, 0.1741], ["Ga", 0.0, 0.8333, 0.1741], ["Ga", 1.0, 0.3333, 0.1741], ["N", 0.0, 0.5, 0.1884], ["N", 0.1667, 0.8333, 0.1884], ["N", 0.0, 0.0, 0.1884], ["N", 0.1667, 0.3333, 0.1884], ["N", 0.3333, 0.6667, 0.1884], ["N", 0.3333, 0.1667, 0.1884], ["N", 0.5, 0.5, 0.1884], ["N", 0.6667, 0.8333, 0.1884], ["N", 0.5, 0.0, 0.1884], ["N", 0.6667, 0.3333, 0.1884], ["N", 0.8333, 0.6667, 0.1884], ["N", 0.8333, 0.1667, 0.1884], ["Ga", 0.0, 0.5, 0.2321], ["Ga", 0.1667, 0.8333, 0.2321], ["Ga", 0.0, 0.0, 0.2321], ["Ga", 0.1667, 0.3333, 0.2321], ["Ga", 0.3333, 0.6667, 0.2321], ["Ga", 0.3333, 0.1667, 0.2321], ["Ga", 0.5, 0.5, 0.2321], ["Ga", 0.6667, 0.8333, 0.2321], ["Ga", 0.5, 0.0, 0.2321], ["Ga", 0.6667, 0.3333, 0.2321], ["Ga", 0.8333, 0.6667, 0.2321], ["Ga", 0.8333, 0.1667, 0.2321], ["N", 0.1667, 0.6667, 0.2464], ["N", 0.3333, 1.0, 0.2464], ["N", 0.1667, 0.1667, 0.2464], ["N", 0.3333, 0.5, 0.2464], ["N", 0.5, 0.8333, 0.2464], ["N", 0.5, 0.3333, 0.2464], ["N", 0.6667, 0.6667, 0.2464], ["N", 0.8333, 1.0, 0.2464], ["N", 0.6667, 0.1667, 0.2464], ["N", 0.8333, 0.5, 0.2464], ["N", 0.0, 0.8333, 0.2464], ["N", 1.0, 0.3333, 0.2464], ["H", 0.3333, 1.0, 0.2692], ["H", 0.1667, 0.1667, 0.2692], ["H", 0.3333, 0.5, 0.2692], ["H", 0.5, 0.8333, 0.2692], ["H", 0.6667, 0.6667, 0.2692], ["H", 0.6667, 0.1667, 0.2692], ["H", 0.8333, 0.5, 0.2692], ["H", 0.0, 0.8333, 0.2692], ["H", 1.0, 0.3333, 0.2692], ["O", 0.4167, 0.9703, 0.781], ["Hf", 0.5444, 0.2125, 0.8661], ["Y", 0.1604, 0.1612, 0.9375], ["O", 0.5381, 0.0264, 0.6667], ["Hf", 0.4934, 0.179, 0.9333], ["O", 0.4609, 0.5523, 0.8991], ["O", 0.5072, 0.5168, 0.9609], ["Hf", 0.3212, 0.8704, 0.8223], ["O", 0.6774, 0.8611, 0.6681], ["O", 0.685, 0.6992, 0.732], ["O", 0.1675, 0.3245, 0.9058], ["O", 0.8482, 0.0346, 0.7222], ["Hf", 0.0568, 0.6141, 0.8707], ["N", 0.1586, 0.8236, 0.956], ["Hf", 0.851, 0.2434, 0.8762], ["N", 0.7545, 0.2117, 0.7853], ["O", 0.7247, 0.2405, 0.8432], ["Hf", 0.1888, 0.4955, 0.8144], ["O", 0.7331, 0.8854, 0.8366], ["O", 0.1736, 0.3422, 0.6685], ["O", 0.2848, 0.478, 0.8531], ["O", 0.9954, 0.9742, 0.9603], ["Hf", 0.0762, 0.1269, 0.8126], ["Hf", 0.4996, 0.6592, 0.9381], ["O", 0.681, 0.4466, 0.9014], ["N", 0.622, 0.887, 0.778], ["Y", 0.1644, 0.5005, 0.6956], ["Hf", 0.7079, 0.0409, 0.6917], ["O", 0.8524, 0.6644, 0.668], ["O", 0.1362, 0.798, 0.7895], ["N", 0.0325, 0.4571, 0.784], ["Hf", 0.6732, 0.0184, 0.9304], ["O", 0.8311, 0.0698, 0.8977], ["O", 0.1278, 0.3229, 0.7311], ["O", 0.5663, 0.3097, 0.7747], ["O", 0.9379, 0.6735, 0.722], ["Hf", 0.405, 0.7722, 0.7541], ["O", 0.5068, 0.5114, 0.7843], ["O", 0.2321, 0.6671, 0.8422], ["O", 0.6764, 0.4338, 0.7214], ["O", 0.003, 0.5118, 0.6664], ["Hf", 0.8265, 0.4758, 0.9322], ["N", 0.4869, 0.9989, 0.9534], ["O", 0.5532, 0.6303, 0.8483], ["O", 0.5002, 0.8161, 0.9066], ["N", 0.3555, 0.6004, 0.7282], ["O", 0.7086, 0.1802, 0.7238], ["Hf", 0.0342, 0.6139, 0.7561], ["Hf", 0.4059, 0.6839, 0.8691], ["O", 0.0121, 0.9955, 0.6688], ["Hf", 0.7799, 0.8898, 0.7553], ["O", 0.2176, 0.3358, 0.7969], ["N", 0.8496, 0.5547, 0.7816], ["Hf", 0.853, 0.3993, 0.8081], ["Hf", 0.6766, 0.5367, 0.7596], ["O", 0.9719, 0.6595, 0.9067], ["O", 0.7859, 0.7617, 0.89], ["O", 0.4066, 0.0727, 0.7282], ["Y", 0.9155, 0.2479, 0.7485], ["Hf", 0.8472, 0.4968, 0.6934], ["O", 0.3403, 0.1725, 0.9605], ["Hf", 0.0064, 0.8347, 0.691], ["Hf", 0.5019, 0.3394, 0.6928], ["N", 0.3903, 0.0672, 0.8401], ["Hf", 0.8759, 0.9478, 0.8695], ["N", 0.9091, 0.0594, 0.784], ["Hf", 0.3169, 0.8281, 0.9313], ["Hf", 0.1336, 0.4654, 0.9338], ["O", 0.6797, 0.3571, 0.6675], ["Hf", 0.5677, 0.7124, 0.8072], ["Y", 0.5327, 0.6799, 0.6957], ["O", 0.0614, 0.9852, 0.9024], ["O", 0.9504, 0.414, 0.904], ["Y", 0.3568, 0.8936, 0.6929], ["N", 0.6499, 0.1716, 0.9029], ["N", 0.0227, 0.9609, 0.8403], ["O", 0.5557, 0.3829, 0.8456], ["O", 0.6505, 0.8394, 0.957], ["N", 0.383, 0.3422, 0.726], ["N", 0.3558, 0.6422, 0.7913], ["Hf", 0.6887, 0.5743, 0.8694], ["O", 0.3395, 0.1824, 0.6701], ["O", 0.4814, 0.8429, 0.8384], ["Y", 0.1626, 0.1837, 0.7002], ["O", 0.9246, 0.1552, 0.8424], ["O", 0.8609, 0.59, 0.8477], ["O", 0.1064, 0.9721, 0.7253], ["O", 0.2198, 0.6339, 0.8993], ["O", 0.8076, 0.1444, 0.9589], ["O", 0.8494, 0.1821, 0.6664], ["Y", 0.4052, 0.2845, 0.8071], ["Hf", 0.5808, 0.1528, 0.758], ["N", 0.2295, 0.7758, 0.7367], ["O", 0.7583, 0.7377, 0.7883], ["O", 0.533, 0.8795, 0.7178], ["O", 0.5151, 0.4997, 0.6687], ["O", 0.8425, 0.645, 0.9573], ["N", 0.3849, 0.2146, 0.8971], ["O", 0.9885, 0.4807, 0.9594], ["O", 0.1435, 0.3281, 0.9619], ["O", 0.6582, 0.332, 0.9583], ["O", 0.9924, 0.434, 0.8456], ["Hf", 0.3265, 0.3579, 0.8803], ["O", 0.1618, 0.8405, 0.6682], ["Hf", 0.2396, 0.9624, 0.7559], ["Hf", 0.3152, 0.4374, 0.7536], ["Hf", 0.2126, 0.0178, 0.8685], ["O", 0.9684, 0.456, 0.7238], ["O", 0.1404, 0.8149, 0.8518], ["O", 0.3408, 0.6875, 0.6692], ["Y", 0.9488, 0.7602, 0.8141], ["Hf", 0.9969, 0.8177, 0.9345], ["N", 0.3136, 0.6387, 0.9548], ["Hf", 0.7541, 0.0506, 0.8101], ["O", 0.3011, 0.9429, 0.9002], ["O", 0.2397, 0.2116, 0.8473], ["O", 0.2155, 0.09, 0.787]]}, "definitions": "The barrier for holes is the channel's valence edge less the insulator's, and that for electrons is the insulator's conduction edge less the channel's. By our own rule, the glass's valence edge passes over one filled level for every 20 anions, which in oxides usually puts it 0.2 to 0.7 eV under the highest, and with nitrogen can put it further. Its conduction edge passes over up to as many empty levels that are spread over fewer than ten atoms.", "run_times": ["r²SCAN and HSE06 on the channel's crystal (4 atoms): 11 s on 16 vCPUs (Intel Xeon).", "melt, quench and vibrations of the glass with PET-MAD, 6 runs (101 atoms): 1,137 to 1,659 s each on 4 vCPUs (AMD EPYC, Intel Xeon).", "r²SCAN relaxation of the glass in the DFT code, 6 runs (101 atoms): 248 to 1,466 s each on 16 vCPUs (Intel Xeon).", "levels of the glass in the DFT code, once with HSE06 and twice with dielectric-dependent PBE0, 6 runs (101 atoms): 626 to 1,851 s each on 16 vCPUs (Intel Xeon).", "melt and quench of the insulator on the channel with PET-MAD, 10 runs (285 atoms): 1,179 to 1,441 s each on 16 vCPUs (AMD EPYC, Intel Xeon).", "r²SCAN relaxation of the stack in the DFT code, 10 runs (375 atoms): 516 to 1,378 s each on 16 vCPUs (Intel Xeon)."]}